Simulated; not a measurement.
{"material": "amorphous Ta₅₉Nb₃₆Ba₅ oxide", "family": "optical oxide films and glasses", "design": {"base": "Ta", "second": "Ba", "second_percent": 5, "third": "Nb", "third_percent": 36, "fourth": null, "fourth_percent": 0}, "nominal_atomic_percent": {"Ba": 1.46, "Nb": 10.51, "O": 70.8, "Ta": 17.23}, "method": "One cell of this glass, which learned potentials quenched from the melt and DFT then relaxed. One cell's values scatter about the glass's. Springs kept the hot anions from pairing. So fast a quench leaves more disorder than a real glass has, and the composition may really crystallise or unmix. VASP then calculated the cells in r²SCAN+rVV10 at one k-point, without spin. A cell counts as relaxed if no force is over 0.15 eV/Å. A learned potential proposes how the ions follow a strain or a field, and directions in which it slides are pinned. That can leave one cell's modulus a fifth too high. The moduli are Voigt's averages, an upper bound. Neighbours are counted within 1.32 times the cation's usual distance to its three nearest anions, and their means are over the cations. The mean bond length averages each kind of bond's median. The formation energy is from the elements' crystals and molecules, whose runs had their own cutoff and k-meshes, with no correction. The electrons' responses are plain r²SCAN's. The spectrum is of independent electrons on a finer mesh, with the empty bands raised by HSE06's shift. Tauc's line is fitted where α is 30,000 to 200,000 per cm, and no gap is given where it ends well below the cells' lowest transitions. The index is at 633 nm, from ε∞ in a finite field, with that spectrum's dispersion.", "check_against_measurements": {"summary": "Against measurements on dense films and bulk glasses of oxides and oxynitrides, this method's mean error, and its root-mean-square error in a change, were: density 1% low and 5% (45 cases); Young's modulus 18% low and 21% (29 cases); index 1% high and 3% (34 cases); dielectric constant κ 3% low and 37% (76 cases); Tauc gap 13% low and 23% (31 cases, and 1 with no value). Over amorphous materials of all sorts, they were 1% high and 2% for 50 bond lengths, and 1% high and 13% for 53 coordination numbers. No formation energy or thermal conductivity was compared.", "properties": {"density": {"bar": "met", "least_change_taken_as_resolved": "12%"}, "Young's modulus": {"bar": "missed, with an error in a change of 21% (23% among films), against a bar of 11% and 64% for predicting no change", "least_change_taken_as_resolved": "26%"}, "refractive index": {"bar": "missed, with an error in a change of 4.1% among films, against a bar of 3.5% and 19% for predicting no change", "least_change_taken_as_resolved": "7%"}, "dielectric constant κ": {"bar": "missed, with an error in a change of 37% (45% among films), against a bar of 15% and 90% for predicting no change", "least_change_taken_as_resolved": "57%"}, "Tauc gap": {"bar": "missed, with an error in a change of 23%, against a bar of 9% and 39% for predicting no change", "least_change_taken_as_resolved": "26%"}, "mean bond length": {"bar": "missed, with an error in a change of 2.7% among films, against a bar of 2% and 22% for predicting no change", "least_change_taken_as_resolved": "4%"}, "mean coordination number": {"bar": "missed, with an error in a change of 13% (15% among films), against a bar of 10% and 69% for predicting no change", "least_change_taken_as_resolved": "17%"}}}, "atoms_in_the_cell": {"Ba": 1, "Nb": 11, "O": 71, "Ta": 17}, "density_g_per_cm3": 6.486, "youngs_modulus_gpa": 106.795, "mean_coordination": 6.0, "mean_bond_length_angstrom": 2.028, "formation_energy_ev_per_atom": -2.98, "static_dielectric_constant": 22.52, "refractive_index": 2.157, "tauc_gap_ev": 4.302, "bulk_modulus_gpa": 75.266, "shear_modulus_gpa": 42.261, "electronic_dielectric_constant": 4.437, "hse06_gap_between_levels_at_gamma_ev": 4.431, "failures": [], "structure_from_the_learned_potential": {"cubic_cell_side_angstrom": 11.167, "positions_angstrom": {"Ba": [[2.377, 6.322, 0.458]], "Nb": [[9.992, 1.332, 9.147], [4.965, 8.161, 9.723], [3.735, 0.313, 10.501], [3.337, 6.09, 3.922], [0.415, 10.008, 0.055], [7.98, 10.801, 6.757], [9.518, 2.9, 3.842], [0.577, 1.478, 5.917], [8.808, 5.115, 6.717], [5.687, 4.646, 8.531], [6.388, 2.774, 5.318]], "O": [[1.785, 9.102, 6.31], [4.675, 1.886, 0.092], [3.246, 1.569, 9.019], [4.083, 9.468, 4.701], [0.024, 10.12, 1.887], [3.249, 7.163, 5.602], [1.791, 5.87, 7.407], [4.335, 10.05, 9.511], [6.26, 3.515, 9.853], [2.623, 4.544, 5.038], [9.276, 8.826, 3.46], [4.914, 3.016, 2.261], [6.516, 9.639, 6.79], [8.681, 6.514, 5.325], [2.999, 4.724, 2.665], [6.902, 1.183, 6.191], [8.946, 11.143, 2.477], [3.428, 1.094, 2.743], [4.688, 7.85, 0.226], [3.74, 4.29, 8.69], [7.508, 4.429, 1.147], [10.538, 4.468, 0.498], [1.538, 10.533, 3.752], [3.119, 7.335, 9.309], [11.035, 3.366, 5.207], [5.551, 6.441, 8.938], [8.513, 3.536, 5.849], [5.995, 6.797, 5.978], [1.504, 3.15, 7.2], [5.83, 3.781, 6.848], [7.776, 2.32, 3.864], [4.665, 10.697, 0.897], [0.859, 8.413, 8.377], [2.44, 7.528, 3.1], [10.529, 5.088, 7.298], [1.426, 2.74, 2.09], [6.922, 8.669, 9.762], [0.291, 6.058, 4.847], [7.33, 9.068, 1.585], [8.827, 2.234, 10.357], [8.366, 0.469, 8.38], [8.169, 6.616, 2.849], [2.045, 1.958, 4.794], [10.301, 1.743, 7.314], [0.215, 8.498, 4.268], [9.558, 9.625, 7.222], [9.773, 2.502, 1.947], [11.07, 10.749, 5.632], [6.154, 0.023, 3.277], [8.374, 10.771, 11.05], [0.34, 2.568, 9.554], [4.244, 8.511, 7.494], [9.613, 4.717, 3.28], [4.723, 5.034, 0.358], [2.011, 0.191, 11.042], [6.931, 1.698, 1.243], [6.644, 8.541, 4.296], [8.557, 10.647, 4.908], [1.403, 0.406, 7.264], [10.07, 8.887, 10.747], [8.537, 6.843, 0.208], [7.681, 5.187, 8.121], [1.62, 8.757, 0.082], [11.022, 10.82, 9.219], [4.69, 2.565, 4.663], [5.073, 6.505, 3.412], [10.746, 1.033, 0.212], [6.653, 4.603, 4.394], [10.613, 1.235, 4.118], [10.635, 6.7, 2.064], [1.984, 3.679, 10.827]], "Ta": [[0.389, 2.847, 0.529], [0.24, 9.974, 7.447], [8.208, 8.78, 11.085], [3.026, 2.827, 3.413], [2.225, 9.009, 4.426], [5.775, 3.657, 0.603], [6.835, 6.39, 4.223], [2.428, 7.6, 7.604], [2.291, 3.11, 8.97], [10.572, 10.386, 3.682], [5.137, 0.975, 1.957], [5.239, 8.522, 5.913], [0.966, 4.743, 6.054], [7.535, 9.9, 3.286], [10.115, 7.016, 3.79], [8.691, 1.17, 0.851], [9.075, 5.467, 1.348]]}}, "structure_relaxed_by_dft": {"cubic_cell_side_angstrom": 11.12, "positions_angstrom": {"Ba": [[2.279, 6.337, 0.443]], "Nb": [[9.908, 1.317, 9.111], [4.953, 8.154, 9.69], [3.674, 0.34, 10.477], [3.274, 6.068, 3.881], [0.401, 10.02, 0.063], [7.951, 10.718, 6.744], [9.489, 2.912, 3.854], [0.588, 1.458, 5.912], [8.773, 5.145, 6.702], [5.685, 4.636, 8.509], [6.383, 2.749, 5.299]], "O": [[1.798, 9.046, 6.299], [4.608, 1.895, 0.118], [3.248, 1.568, 8.966], [4.073, 9.428, 4.691], [11.111, 10.078, 1.895], [3.278, 7.111, 5.585], [1.842, 5.793, 7.4], [4.264, 10.016, 9.492], [6.226, 3.483, 9.838], [2.661, 4.476, 4.993], [9.239, 8.753, 3.406], [4.802, 3.041, 2.266], [6.51, 9.535, 6.761], [8.657, 6.491, 5.258], [2.888, 4.742, 2.612], [6.939, 1.155, 6.188], [8.869, 11.107, 2.479], [3.383, 1.075, 2.779], [4.714, 7.85, 0.25], [3.749, 4.27, 8.63], [7.459, 4.415, 1.149], [10.524, 4.452, 0.466], [1.517, 10.523, 3.736], [3.116, 7.293, 9.304], [10.993, 3.369, 5.181], [5.539, 6.427, 8.895], [8.511, 3.57, 5.798], [6.003, 6.702, 5.942], [1.48, 3.119, 7.162], [5.862, 3.774, 6.823], [7.755, 2.288, 3.848], [4.606, 10.656, 0.911], [0.847, 8.32, 8.349], [2.422, 7.544, 3.064], [10.512, 5.12, 7.234], [1.42, 2.705, 2.098], [6.917, 8.647, 9.656], [0.397, 6.028, 4.772], [7.303, 8.996, 1.556], [8.772, 2.262, 10.319], [8.32, 0.389, 8.408], [8.143, 6.577, 2.788], [2.031, 1.932, 4.794], [10.212, 1.725, 7.278], [0.202, 8.464, 4.285], [9.526, 9.535, 7.222], [9.733, 2.522, 1.93], [11.031, 10.689, 5.628], [6.111, 11.115, 3.274], [8.298, 10.737, 11.026], [0.348, 2.541, 9.533], [4.234, 8.479, 7.477], [9.629, 4.733, 3.252], [4.68, 5.059, 0.361], [1.943, 0.347, 11.055], [6.86, 1.735, 1.275], [6.587, 8.466, 4.26], [8.544, 10.528, 4.89], [1.416, 0.398, 7.254], [10.046, 8.863, 10.669], [8.523, 6.803, 0.158], [7.694, 5.157, 8.145], [1.686, 8.842, 0.051], [10.99, 10.787, 9.181], [4.699, 2.507, 4.648], [5.019, 6.438, 3.374], [10.636, 1.005, 0.21], [6.636, 4.552, 4.331], [10.528, 1.232, 4.124], [10.621, 6.698, 2.003], [1.995, 3.675, 10.793]], "Ta": [[0.39, 2.812, 0.51], [0.251, 9.901, 7.433], [8.185, 8.744, 10.999], [2.988, 2.848, 3.393], [2.211, 9.001, 4.399], [5.718, 3.665, 0.614], [6.799, 6.346, 4.157], [2.442, 7.548, 7.587], [2.288, 3.11, 8.937], [10.498, 10.329, 3.694], [5.08, 0.974, 1.984], [5.214, 8.434, 5.878], [0.991, 4.721, 6.036], [7.493, 9.83, 3.249], [10.097, 6.966, 3.743], [8.621, 1.192, 0.874], [9.046, 5.435, 1.315]]}}, "run_times": ["melt and quench on the learned potential PET-MAD-S 1.6 (with VASP's single points, to correct its pressure), 6 runs (100 to 102 atoms): 6,386 to 9,798 s each on 4 vCPUs (AMD EPYC, Intel Xeon).", "r²SCAN+rVV10 relaxation in VASP, 6 runs (100 to 102 atoms): 837 to 1,450 s each on 16 vCPUs (AMD EPYC).", "r²SCAN response to a field in VASP, 4 runs (100 to 102 atoms): 2,806 to 4,291 s each on 16 vCPUs (AMD EPYC).", "r²SCAN+rVV10 force constants in VASP, 4 runs (100 to 102 atoms): 573 to 1,289 s each on 16 vCPUs (AMD EPYC, Intel Xeon).", "r²SCAN+rVV10 elastic constants in VASP, 6 runs (100 to 102 atoms): 946 to 1,542 s each on 16 vCPUs (AMD EPYC, Intel Xeon).", "HSE06 levels in VASP, 4 runs (100 to 102 atoms): 459 to 495 s each on 16 vCPUs (AMD EPYC).", "r²SCAN optical spectrum in VASP, 4 runs (100 to 102 atoms): 801 to 1,550 s each on 16 vCPUs (AMD EPYC, Intel Xeon)."]}